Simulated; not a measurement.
{"formula": "Ba2Zn6Sn3", "space_group": "P-62m", "property": "electric field gradients and quadrupole couplings", "method": {"name": "r²SCAN", "program": "dft", "known_error": "In our tests on 74 crystals, 83 quadrupole couplings of various elements lay typically 10% from the measured ones, and within 25% four times in five, though small ones can be far off."}, "notes": ["The gradients are for atoms at rest. Vzz is the tensor's principal value of largest size. A coupling is the size of eQVzz/h, for the isotope's tabulated quadrupole moment Q (Stone, IAEA, INDC(NDS)-0833, 2021). A site's number counts its element's sites in the structure's order.", "Spin–orbit coupling is left out, which can move the gradients at and beside Sn. In our tests it moved some heavy elements' by next to nothing, and Bi's in Bi₂Se₃ by over half."], "caution": "Some of these results are doubtful; see the notes after them.", "values": {"sites": {"Ba": {"Vzz_1e21_V_per_m2": null}, "Zn1": {"Vzz_1e21_V_per_m2": -4.88, "asymmetry": 0.48, "Vzz_axis": "at right angles to c", "isotope": "67Zn", "quadrupole_coupling_size_MHz": 14.4, "highest_NQR_line_MHz": 4.14}, "Zn2": {"Vzz_1e21_V_per_m2": -4.8, "asymmetry": 0.81, "Vzz_axis": "at right angles to c", "isotope": "67Zn", "quadrupole_coupling_size_MHz": 14.2, "highest_NQR_line_MHz": 3.86}, "Sn": {"Vzz_1e21_V_per_m2": -5.52, "asymmetry": 0.51}}}, "structure": {"cell": {"a": 8.236, "c": 4.602}, "sites": [["Ba", "2c", "1/3", "2/3", 0], ["Zn", "3f", 0.1752, 0, 0], ["Zn", "3g", 0.6973, 0, 0.5], ["Sn", "3g", 0.3512, 0, 0.5]], "relaxed_in": "r²SCAN", "starting_structure": "a calculated one from the Alexandria database"}, "ground_state": {"method": "r²SCAN", "program": "dft", "energy_above_hull_meV_per_atom": 82, "magnetic_order": "none"}, "notes_on_the_results": {"notes": ["In 10²¹ V/m², Vzz comes out as −0.08 (asymmetry 0.00) at Ba. That isn't given as a value, since it changes much with the k-points.", "At Sn, a coarser mesh of k-points may change the gradient by up to a quarter, or by 0.04 × 10²¹ V/m² where it is small.", "Where the asymmetry is near 1, Vzz's sign and axis say little."]}, "run_times": {"this_property": ["r²SCAN single point with electric field gradients (11 atoms, 896 k-points): 12 s on 16 vCPUs (AMD EPYC).", "r²SCAN single point with electric field gradients (11 atoms, 396 k-points): 40 s on 4 vCPUs (Intel Xeon).", "Together these used 5.9 vCPU-minutes."]}}